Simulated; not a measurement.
{"formula": "Y3WO6(BO3)", "space_group": "P6_3", "property": "piezoelectric response", "method": {"name": "r²SCAN, from the Berry phases and stresses of strained cells, the Born charges and the vibrations at Γ, at 0 K", "program": "dft", "known_error": "In our tests of r²SCAN on three crystals like wurtzite, d₃₃ was 2 to 20% from the measured one, and a soft crystal's coefficients, or those whose electrons' and atoms' parts largely cancel, can be much further off."}, "notes": ["The coefficients are the independent ones of one domain, in Voigt's notation, with x along a and y in the plane of a and b. e is for a held strain, and d for a free crystal. Both change sign in the inverted crystal.", "The values leave out spin–orbit coupling.", "The remaining notes are on the crystal's structure and ground state.", "In a wide-gap oxide of Ti, V, Nb, Ta, Mo or W, the gap in r²SCAN is typically 0 to 15% below the measured edge of absorption, by our tests."], "caution": "Some of these results are doubtful; see the notes after them.", "structure": {"cell": {"a": 8.467, "c": 5.341}, "sites": [["Y", "6c", 0.0822, 0.3579, 0], ["W", "2b", "1/3", "2/3", 0.4587], ["B", "2a", 0, 0, 0.3329], ["O", "6c", 0.0556, 0.1819, 0.3424], ["O", "6c", 0.1331, 0.6175, 0.2252], ["O", "6c", 0.1982, 0.733, 0.6668]], "relaxed_in": "r²SCAN", "starting_structure": "a guess, made by putting other elements into another crystal's structure, and relaxing or resizing it with learned potentials"}, "values": {"largest_longitudinal_e_C_per_m2": 0.67, "largest_longitudinal_d_pC_per_N": 4.7, "largest_shear_d_pC_per_N": 11.0, "size_of_hydrostatic_d_pC_per_N": 2.2, "largest_longitudinal_g_mV_m_per_N": 33.2, "largest_thickness_coupling_k2_percent": 1.6, "largest_shear_thickness_coupling_k2_percent": 5.1, "largest_clamped_film_e31f_C_per_m2": 0.72, "largest_harvesting_figure_GPa": 3.8, "e_C_per_m2": {"e14": -0.28, "e15": 0.64, "e31": 0.23, "e33": 0.38}, "d_pC_per_N": {"d14": -4.9, "d15": 11.0, "d31": 0.4, "d33": 1.3}, "elastic_constants_GPa": {"C11": 215, "C12": 79.4, "C13": 78.5, "C33": 244, "C44": 58.3}}, "ground_state": {"method": "r²SCAN", "program": "dft", "energy_above_hull_meV_per_atom": 9, "magnetic_order": "none"}, "notes_on_the_results": {"notes": ["The longitudinal e is largest in size along any direction 48° from c, at +0.67 C/m². Of that, −0.03 comes from the electrons with the atoms held, and +0.70 from the atoms' shifts.", "A plate's most nearly longitudinal thickness vibration has a coupling k² of up to 1.6%, with the plate's normal along any direction 50° from c. Along it, the static permittivity with the cell held is 15.3, and the stiffness against stretching is 210 GPa. A shear thickness vibration's k² is up to 5.1%, with the normal along any direction normal to c. Its motion is along (x, y, z) = (0.00, 0.00, 1.00) if the normal lies along x, with an e of 0.64 C/m² in size and a stiffness at zero field of 58.3 GPa. The static permittivity along that normal is 14.7.", "In a film that its substrate holds in the plane, the transverse coefficient e₃₁,f, which is the charge on its faces for a stretch in the plane, is up to 0.72 C/m² in size, with the film's normal along any direction 62° from c. With that normal, e₃₁,f is −0.72 C/m² for a stretch along (x, y, z) = (−0.45, 0.35, 0.82) if the normal lies between x and z, against −0.03 for one across that. Of the −0.72, +0.01 comes from the electrons with the atoms held, and −0.73 from the atoms' shifts. The harvesting figure e₃₁,f²/ε is up to 3.8 GPa, with the normal along any direction 62° from c, where the film's relative permittivity is 15.4.", "In size, the largest longitudinal d is 4.7 pC/N, along any direction 52° from c. The largest voltage coefficient g of a plate with electrodes on its faces, which is d over the free crystal's permittivity, both along its normal, is 33.2 mV m/N, along any direction 53° from c. The largest shear coefficient of any cut is 11.0 pC/N in size, with the field along any direction normal to c, and the shear in a plane that contains the field. The hydrostatic coefficient, which is the polarisation that an equal pressure on all sides gives, is 2.2 pC/N in size. For a field along the polar axis, in whichever sense gives the larger result, the least of the three principal strain coefficients is 0.4 pC/N. That is no further from zero than its error of 0.8 pC/N, so its sign isn't settled."]}, "run_times": {"this_property": ["r²SCAN DFPT Γ-point phonons, permittivity and Born charges with their ground state (28 atoms, 45 k-points, further k-points of its own for the field's response): 89 s on 16 vCPUs (AMD EPYC).", "r²SCAN single point with Berry-phase polarisation, 3 runs (28 atoms, 45 k-points): 32 to 33 s each on 4 vCPUs (Intel Xeon), summing to 97 s.", "r²SCAN single point with Berry-phase polarisation, 2 runs (28 atoms, 45 k-points): 13 to 15 s each on 16 vCPUs.", "Together these used 38 vCPU-minutes."]}}